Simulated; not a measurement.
{"formula": "Ba3NiIr2O9", "space_group": "P6_3/mmc", "property": "effective masses", "method": {"name": "HSE06 without spin–orbit coupling or phonons, as the bare bands' conductivity masses, averaged over each edge's carriers at 300 K", "program": "dft", "known_error": "We have no test on magnets or on bands so narrow or on so narrow a gap, and in our tests on 15 crystals without moments and with gaps over 1 eV, HSE06's electron masses were typically 10% from the measured ones, while holes' are less sure."}, "notes": ["Those differ slightly, which adds to the error of any difference between the runs, and can by itself fail a check.", "Spin–orbit coupling on its heavy atoms can change the masses markedly.", "Coordinates of k are in the reciprocal axes of the conventional cell.", "The remaining notes are on the crystal's structure and ground state.", "The magnetic orders were compared without spin–orbit coupling, which is strong on Ir, and can change which is lowest.", "r²SCAN+U can choose the wrong magnetic order, or give one to a crystal that really has none."], "caution": "Some of these results are doubtful; see the notes after them.", "values": {"electron_mass_mₑ": 5.9, "electron_mass_in_the_lightest_direction_mₑ": 2.9, "electron_mass_in_the_heaviest_direction_mₑ": 13, "electron_density_of_states_mass_mₑ": 5.8, "effective_density_of_conduction_states_at_300_K_per_cm3": 3.5e+20, "hole_mass_mₑ": 8.6, "hole_mass_in_the_lightest_direction_mₑ": 7.5, "hole_mass_in_the_heaviest_direction_mₑ": 12, "hole_density_of_states_mass_mₑ": 5.5, "effective_density_of_valence_states_at_300_K_per_cm3": 3.2e+20}, "structure": {"cell": {"a": 5.765, "c": 14.234}, "sites": [["Ba", "2b", 0, 0, 0.25], ["Ba", "4f", "1/3", "2/3", 0.0856], ["Ni", "2a", 0, 0, 0], ["Ir", "4f", "1/3", "2/3", 0.6563], ["O", "6h", 0.5139, 0.0278, 0.25], ["O", "12k", 0.1706, 0.3412, 0.5824]], "relaxed_in": "r²SCAN+U (U = 2.4 eV on Ni)", "starting_structure": "a calculated one from the Materials Project"}, "ground_state": {"method": "r²SCAN+U", "program": "dft", "energy_above_hull_meV_per_atom": 10, "magnetic_order": "ferromagnetic"}, "notes_on_the_results": {"notes": ["Electrons at 300 K, from the DFT code's levels in HSE06, without spin–orbit coupling, which isn't set up here for magnets. The sums are on a k-mesh of 384 points, calculated only where there are carriers. HSE06's levels were found at 297 distinct points, and give a gap of 0.81 eV. The electrons lie in two valleys near k = (0.37, 0.26, 0.01).", "Over all their valleys, the conductivity mass is 12.8 mₑ in the ab plane and 2.86 along c, with a harmonic mean of 5.93. The density-of-states mass is 5.80 mₑ, and so the complexity factor is 1.0, which is that mass over the conductivity mass's harmonic mean in all three directions, both unrounded, to the power 3/2. Somewhere among the calculated states within 0.1 eV of the edge, the band comes within 0.015 eV of the next of its spin. At the centre of the edge's valley, the two are 0.18 eV apart.", "HSE06 can misplace one valley, or one part of a long or heavy one, against another by 0.1 eV. The assured values, the least that such an error leaves, are 3.91 mₑ for the density-of-states mass and 0.9 for the complexity factor, with no valley beyond 0.2 eV moved towards the edge. They also allow for a tilt of the band by up to 0.1 eV between the edge and states far from it. Within such an error, in any valley, the conductivity mass is about 4.14 to 5.93 mₑ as the harmonic mean, 2.43 to 2.86 in the lightest direction and 6.38 to 12.8 in the heaviest.", "The electrons' edge is of the minority spin. The density-of-states mass is that of one band with both spins which would hold as many carriers. The masses are averaged over any magnetic domains, with the moments held in their order, which a real crystal may have lost at 300 K.", "Holes at 300 K, from the DFT code's levels in HSE06, without spin–orbit coupling, which isn't set up here for magnets. The sums are on a k-mesh of 480 points, calculated only where there are carriers. HSE06's levels were found at 435 distinct points, and give a gap of 0.81 eV. The holes lie in two valleys near k = (0.17, 0.16, 0).", "Over all their valleys, the conductivity mass is 7.51 mₑ in the ab plane and 12.0 along c, with a harmonic mean of 8.58. The density-of-states mass is 5.49 mₑ, and so the complexity factor is 0.5, which is that mass over the conductivity mass's harmonic mean in all three directions, both unrounded, to the power 3/2. Among the calculated states within 0.1 eV of the edge, the next band of its spin lies at least 0.05 eV lower at the same wavevector. At the centre of the edge's valley, the two are 0.23 eV apart.", "HSE06 can misplace one valley, or one part of a long or heavy one, against another by 0.1 eV. The assured values, the least that such an error leaves, are 4.32 mₑ for the density-of-states mass and 0.5 for the complexity factor, with no valley beyond 0.2 eV moved towards the edge. They also allow for a tilt of the band by up to 0.1 eV between the edge and states far from it. Within such an error, in any valley, the conductivity mass is about 5.79 to 8.58 mₑ as the harmonic mean, 4.63 to 7.51 in the lightest direction and 10.3 to 12.0 in the heaviest.", "The holes' edge is of the minority spin. The density-of-states mass is that of one band with both spins which would hold as many carriers. The masses are averaged over any magnetic domains, with the moments held in their order, which a real crystal may have lost at 300 K.", "HSE06 can hold up moments and open a false gap in a compound of a 4d or 5d metal that is really a metal, as many ruthenates and molybdates are.", "Real carriers in bands so narrow often hop as small polarons, which are left out.", "The remaining notes are on the crystal's structure and ground state.", "The Ir ions lie on a symmetry axis and, by a rough count from the net moment, may have their d level partly filled. Uniform strains that split it led to no clearly lower state, but no run started from a Jahn–Teller distortion that alternates from ion to ion. So r²SCAN+U could have missed a gap that needs such a distortion, or an order of the orbitals or charges.", "The crystal comes out as a metal with its U, which suits insulators: a U favours moments, and an order of charges or orbitals that would open a gap can be missed.", "Spin–orbit coupling takes the ground state's density of states at the Fermi level from 0.43 to 0.26 per eV per atom."]}, "run_times": {"this_property": ["HSE06 single point with band energies, 101 runs (30 atoms, 50 k-points, spin-polarised): from 8.1 min (bands at 6 k-points) to 45 min (bands at 8 k-points) on 32 vCPUs, summing to 36 h.", "PBEsol+U single point (30 atoms, 9 k-points, spin-polarised): 17 s on 4 vCPUs (AMD EPYC).", "PBEsol+U search for the lowest filling of the orbitals (30 atoms, 9 k-points, spin-polarised, light settings): 9.7 min on 4 vCPUs (AMD EPYC).", "PBEsol+U single point, 3 runs (30 atoms, 9 k-points, spin-polarised): 13 to 30 s each on 4 vCPUs (AMD EPYC), summing to 64 s.", "Together these used 1138 vCPU-hours."]}}